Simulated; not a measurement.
{"formula": "SnSe", "space_group": "Pnma", "property": "relaxed structure and ground state", "method": {"name": "PBE", "program": "VASP 6.6.1", "in_general": "The crystal is relaxed with density functional theory in VASP, a plane-wave PAW code, using PBE, a GGA functional, with spin. DFT starts from a learned potential's guess (PET-MAD or PET-OMat) where that lies near the starting structure, and from the starting structure too where the guess goes far. A few collinear magnetic orders are tried wherever a moment survives, and the relaxation keeps the starting symmetry unless such an order lowers it. All this is at 0 K, for perfectly ordered crystals, without zero-point energy, spin–orbit coupling, a Hubbard U or long-range dispersion forces. VASP gives the energies, forces and stresses, and our own optimiser moves the atoms and the cell, with the stress corrected for the finite cutoff."}, "values": {"volume_Å3_per_atom": 28.31, "density_g_per_cm3": 5.8, "formation_energy_eV_per_atom": -0.437, "band_gap_eV": 0.62, "least_direct_gap_eV": 0.89, "magnetic_order": "none"}, "structure": {"cell": {"a": 11.75, "b": 4.198, "c": 4.591}, "sites": [["Sn", "4c", 0.1202, 0.25, 0.1193], ["Se", "4c", 0.3545, 0.25, 0.0233]], "relaxed_in": "PBE", "starting_structure": "a calculated one from the Materials Project", "before_relaxation": {"space_group": "Pnma", "cell": {"a": 11.664, "b": 4.126, "c": 4.701}, "sites": [["Sn", "4c", 0.1188, 0.25, 0.1234], ["Se", "4c", 0.3514, 0.25, 0.0092]]}}, "notes_on_the_results": {"notes": ["Relaxed SnSe: space group Pnma, 8 atoms in the primitive cell, 28.31 Å³ per atom, 5.80 g/cm³", "Neighbours: Sn has 6 Se (3 at 2.79 to 2.82 and 3 at 3.46 to 3.53 Å) [SnSe₃ trigonal pyramid]. Se has 6 Sn (3 at 2.79 to 2.82 and 3 at 3.46 to 3.53 Å). The shortest Sn–Sn distance is 3.69 Å.", "The strongest bonds, judged by their lengths, form layers, and the shortest contact between those is Sn–Se at 3.53 Å.", "Formation energy: −0.437 eV per atom, from grey Sn (space group Fd-3m) and trigonal Se (space group P3_121).", "Magnetism: no moments survive from a start with parallel spins.", "Band gap (PBE): 0.62 eV, indirect, from a point near k = (0, 0, 0.33) to a point near k = (0, 0.34, 0). The least direct gap is 0.89 eV, at a point near k = (0, 0.33, 0). Here k is in the reciprocal axes of the conventional cell."]}, "run_times": {"this_calculation": ["VASP, PBE single point (8 atoms, 24 k-points, spin-polarised, light settings): 22 s on 16 vCPUs (AMD EPYC).", "The learned potential PET-OMat, finite-difference Hessian to precondition DFT's relaxation, 2 runs (8 atoms): 7 to 8 s each on 4 vCPUs.", "VASP, PBE relaxation, 2 runs (8 atoms): 2.2 min (100 k-points, 4 steps) and 2.6 min (50 k-points, 5 steps) on 16 vCPUs (Intel Xeon).", "VASP, PBE single point with band energies (8 atoms, 100 k-points, bands at 167 k-points): 1.9 min on 16 vCPUs (Intel Xeon).", "Together these used 1.9 vCPU-hours."]}}